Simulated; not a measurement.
{"formula": "Pt2GeO6", "space_group": "C2/m", "property": "Bader charges", "method": {"name": "r²SCAN+rVV10, with Bader's analysis of the density", "program": "our DFT code", "known_error": "In our tests on over 100 crystals, our DFT code's and VASP's mean charges of an element differed by 0.01 e in the median, and by about 0.3 e at most, in perchlorates, where our DFT code's match a calculation with all the electrons."}, "notes": ["Sites are numbered by element in the order of the structure's list, and are given only where an element's atoms differ by 0.05 e or more.", "A Bader charge is not an oxidation state: in a salt it's usually smaller, and in an alloy it also counts how the atoms share the space.", "Our own script averages the atoms' charges, and gives any maximum of the density on a bond between two like atoms of a non-metal or metalloid to those atoms.", "The values leave out spin–orbit coupling.", "The remaining notes are on the crystal's structure and ground state.", "In our tests on compounds of Rh, Ir, Pd, Pt or Au with oxygen or a halogen, the gap in r²SCAN+rVV10 was typically 30 to 50% narrower than HSE06's, which may itself be too wide."], "values": {"mean_charges_e": {"Pt": 1.61, "Ge": 2.42, "O": -0.94}, "charges_of_unlike_sites_e": {"O1": -0.95, "O2": -0.8, "O3": -1.07}, "mean_basin_volumes_Å3": {"Pt": 12.8, "Ge": 6.8, "O": 11.7}}, "structure": {"cell": {"a": 12.246, "b": 3.026, "c": 5.577, "beta": 95.34}, "sites": [["Pt", "4i", 0.3368, 0, 0.6712], ["Ge", "2a", 0, 0, 0], ["O", "4i", 0.1535, 0, 0.089], ["O", "4i", 0.1731, 0, 0.568], ["O", "4i", 0.4984, 0, 0.7755]], "relaxed_in": "r²SCAN+rVV10", "starting_structure": "a calculated one from the Alexandria database"}, "ground_state": {"method": "r²SCAN+rVV10", "program": "our DFT code", "energy_above_hull_meV_per_atom": 107, "magnetic_order": "none"}, "run_times": {"this_property": ["Our DFT code, r²SCAN+rVV10 single point with Bader charges (9 atoms, 384 k-points): 23 s on 4 vCPUs (AMD EPYC)."]}}